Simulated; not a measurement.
{"formula": "V4GeC2", "space_group": "Cmcm", "property": "relaxed structure and formation energy", "method": {"name": "r²SCAN", "program": "dft", "known_error": "On alloys and other crystals with few anions or none in our tests, it missed measured formation enthalpies by 0.05 eV per atom and volumes by 1.5% on average. Its competing phases and elements may have used any of our builds. Put on one zero, their energies agreed within 0.13 meV per atom in nine of ten, but about one magnetic run in fifty ended in another state."}, "notes": ["A learned potential took the relaxation's first steps, and DFT finished it. No distortion of lower symmetry was looked for, except any that an order of spins or orbitals brings, so the crystal may be unstable against one.", "The hull is built from a list of measured and predicted phases of these elements, in the same method. Most of those were relaxed by a learned potential and then loosely by DFT, which in a few left the potential's cell as it was.", "In our tests the cohesive energies of 22 transition metals missed by 0.4 eV per atom on average, and a compound carries its elements' errors in proportion.", "The states at the Fermi level are averaged over about 0.1 eV.", "A label such as V1 counts that element's sites, in the structure's order.", "The formation energy is relative to bcc V, diamond Ge and graphite.", "Our list of phases has no other structure of this formula, so none was compared."], "structure": {"cell": {"a": 3.063, "b": 9.874, "c": 10.325}, "sites": [["V", "4a", 0, 0, 0], ["V", "4c", 0, 0.4131, 0.25], ["V", "8f", 0, 0.2595, 0.6059], ["Ge", "4c", 0, 0.1069, 0.25], ["C", "8f", 0, 0.3648, 0.0601]], "relaxed_in": "r²SCAN", "before_relaxation": {"source": "a calculated one from the Alexandria database", "space_group": "Cmcm", "cell": {"a": 3.077, "b": 9.909, "c": 10.426}, "sites": [["V", "4a", 0, 0, 0], ["V", "4c", 0, 0.4123, 0.25], ["V", "8f", 0, 0.2594, 0.6054], ["Ge", "4c", 0, 0.1074, 0.25], ["C", "8f", 0, 0.3653, 0.0602]]}}, "values": {"formation_energy_eV_per_atom": -0.548, "energy_above_hull_meV_per_atom": 35, "cohesive_energy_eV_per_atom": 5.95, "band_gap_eV": 0.0, "states_at_fermi_level_per_eV_per_atom": 0.59, "unenhanced_sommerfeld_coefficient_mJ_per_K2_per_mol_of_atoms": 1.39, "density_g_per_cm3": 6.39, "volume_Å3_per_atom": 11.15, "magnetic_order": "none", "dimensions_of_bonding": 3, "is_polar": false, "nearest_neighbours_Å": {"V–C": 2.01, "V–Ge": 2.45}, "neighbours": {"V1": "4 C at 2.12 Å, 12 V at 2.79 to 3.12 Å and 2 Ge at 2.79 Å", "V2": "2 C at 2.02 Å (153° apart), 3 Ge (2 at 2.45 and 1 at 3.02 Å) and 10 V (4 at 2.73, 2 at 3.06 and 4 at 3.12 Å)", "V3": "3 C (1 at 2.01 and 2 at 2.02 Å), 2 Ge at 2.51 Å and 10 V at 2.68 to 3.06 Å", "Ge": "9 V at 2.45 to 3.02 Å", "C": "6 V (1 at 2.01, 3 at 2.02 and 2 at 2.12 Å) [CV₆ octahedron, angles 83 to 99°]"}, "shortest_distances_of_other_pairs_Å": {"Ge–Ge": 3.06}, "lowest_mixture_of_other_formulas": [{"formula": "V6C5", "space_group": "P3_112", "share_of_atoms": 0.471, "formation_energy_eV_per_atom": -0.662, "structure_is_from": "the Materials Project"}, {"formula": "V3GeC", "space_group": "Cmcm", "share_of_atoms": 0.286, "formation_energy_eV_per_atom": -0.54, "structure_is_from": "the Materials Project"}, {"formula": "V10Ge6C", "space_group": "P-31m", "share_of_atoms": 0.243, "formation_energy_eV_per_atom": -0.481, "structure_is_by_analogy": true}], "energy_above_that_mixture_meV_per_atom": 35}, "notes_on_the_results": {"notes": ["Through its 4 C, V1 shares edges with 4 V, and corners with 12 V (V–C–V 94 to 176°). Through its 2 C, V2 shares corners with 10 V (V–C–V 85 to 162°). Through its 3 C, V3 shares edges with 3 V, and corners with 9 V (V–C–V 85 to 176°). That count leaves out Ge.", "No lower state came from starting with parallel or opposed spins."]}, "run_times": {"relaxation_and_ground_state": ["The learned potential PET-OMat, first guess at the structure, which DFT may not use (14 atoms): 10 s on 4 vCPUs (AMD EPYC).", "r²SCAN single point, 10 runs (14 atoms): from 12 s (216 k-points, light settings) to 49 s (216 k-points, spin-polarised, light settings) on 4 vCPUs (AMD EPYC), summing to 4.6 min.", "r²SCAN single point, 8 runs: from 10 s (14 atoms, 576 k-points) to 33 s (28 atoms, 120 k-points, spin-polarised, light settings) on 16 vCPUs (AMD EPYC), summing to 2.9 min.", "r²SCAN relaxation (14 atoms, 240 k-points, 6 steps): 11 s on 16 vCPUs (AMD EPYC).", "r²SCAN single point with band energies (14 atoms, 324 k-points, bands at 274 k-points): 17 s on 16 vCPUs (AMD EPYC).", "Together these used 72 vCPU-minutes."]}}